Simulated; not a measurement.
{"formula": "C14H20O2S", "space_group": "P1", "property": "refractive index and optical absorption", "method": {"name": "r²SCAN+rVV10 by independent particles, moved to HSE06's gap, without excitons, local fields, phonons or spin–orbit coupling", "program": "dft", "known_error": "In our tests on three crystals of molecules or rare-gas atoms the refractive index was 6 to 9% too high, partly because their relaxed cells are denser than the measured ones."}, "notes": ["Local fields, which are strong in a molecule or a molecular ion, would lower the index most along its bonds, and can halve the birefringence, though they hardly changed a carbonate's.", "The onsets rest on HSE06's gap, which is too narrow in such crystals, and leave out excitons, which lower a real edge and so take back much of that error, or reverse it. In our two tests, that gap lay 0.3 and 0.4 eV above the measured edge of absorption.", "Coordinates of k are in the reciprocal axes of the conventional cell.", "The remaining notes are on the crystal's structure and ground state.", "In a crystal of molecules, the gap in r²SCAN+rVV10 was typically 35 to 45% narrower than by G₀W₀ in our tests."], "caution": "The crystal's structure or ground state is in some doubt; see the notes after the results.", "structure": {"cell": {"a": 5.255, "b": 8.873, "c": 14.431, "alpha": 79.42, "beta": 88.76, "gamma": 88.65}, "sites": [["C", "1a", 0, 0, 0], ["C", "1a", -0.0377, 0.2759, 0.5538], ["C", "1a", 0.0249, 0.1391, 0.137], ["C", "1a", 0.071, 0.7543, 0.4732], ["C", "1a", 0.0979, 0.7931, 0.5613], ["C", "1a", 0.253, 0.6583, 0.4417], ["C", "1a", 0.25, 0.3215, 0.791], ["C", "1a", 0.3238, 0.7745, 0.2585], ["C", "1a", 0.3036, 0.7349, 0.6171], ["C", "1a", 0.3471, 0.4861, 0.9114], ["C", "1a", 0.4193, 0.6404, 0.0397], ["C", "1a", 0.4167, 0.3418, 0.8726], ["C", "1a", 0.4462, 0.774, 0.1767], ["C", "1a", 0.4596, 0.5992, 0.4963], ["C", "1a", 0.5, 0.5009, 0.9976], ["C", "1a", 0.4839, 0.6385, 0.5847], ["C", "1a", 0.5306, 0.6372, 0.1363], ["C", "1a", 0.5574, 0.1065, 0.509], ["C", "1a", 0.5752, 0.1388, 0.5992], ["C", "1a", 0.7432, 0.1601, 0.4417], ["C", "1a", 0.8173, 0.2792, 0.2577], ["C", "1a", 0.7855, 0.813, 0.7917], ["C", "1a", 0.776, 0.2244, 0.6215], ["C", "1a", 0.8556, 0.9823, 0.9124], ["C", "1a", 0.9137, 0.1399, 0.0406], ["C", "1a", 0.94, 0.277, 0.1761], ["C", "1a", 0.9385, 0.8383, 0.8756], ["C", "1a", 0.9487, 0.2426, 0.4635], ["H", "1a", -0.0427, 0.8683, 0.5865], ["H", "1a", 0.0955, 0.2798, 0.4108], ["H", "1a", 0.1417, 0.845, 0.8565], ["H", "1a", 0.0489, 0.3266, 0.8117], ["H", "1a", 0.1191, 0.3425, 0.571], ["H", "1a", 0.2046, 0.0056, 0.9838], ["H", "1a", 0.1435, 0.4842, 0.9305], ["H", "1a", 0.2119, 0.6448, 0.0476], ["H", "1a", 0.2747, 0.879, 0.2846], ["H", "1a", 0.2805, 0.4118, 0.7295], ["H", "1a", 0.3585, 0.1336, 0.1926], ["H", "1a", 0.286, 0.2109, 0.7696], ["H", "1a", 0.3227, 0.7642, 0.6863], ["H", "1a", 0.3711, 0.5874, 0.8559], ["H", "1a", 0.3999, 0.2425, 0.9298], ["H", "1a", 0.4743, 0.3969, 0.0509], ["H", "1a", 0.3999, 0.0423, 0.49], ["H", "1a", 0.4745, 0.7467, -0.0071], ["H", "1a", 0.4953, 0.8847, 0.1345], ["H", "1a", 0.4702, 0.531, 0.1828], ["H", "1a", 0.4304, 0.0974, 0.6517], ["H", "1a", 0.5994, 0.5247, 0.4699], ["H", "1a", 0.6177, 0.3451, 0.8503], ["H", "1a", 0.6438, 0.5932, 0.6282], ["H", "1a", 0.5824, 0.8086, 0.8101], ["H", "1a", 0.7035, 0.5055, 0.9794], ["H", "1a", 0.6507, 0.9776, 0.9292], ["H", "1a", 0.706, 0.1425, 0.0482], ["H", "1a", 0.7671, 0.3843, 0.2829], ["H", "1a", 0.8103, 0.9068, 0.7317], ["H", "1a", 0.8638, 0.6349, 0.1919], ["H", "1a", 0.7876, 0.2507, 0.6917], ["H", "1a", 0.8401, 0.7057, 0.7689], ["H", "1a", 0.8804, 0.0835, 0.8568], ["H", "1a", 0.9205, 0.7396, 0.933], ["H", "1a", 0.9668, 0.2461, -0.007], ["H", "1a", 0.9889, 0.3871, 0.1331], ["H", "1a", 0.9097, 0.7954, 0.4293], ["H", "1a", 0.9731, 0.8965, 0.0536], ["H", "1a", 0.9657, 0.0334, 0.1842], ["O", "1a", 0.2956, 0.1409, 0.1284], ["O", "1a", 0.4271, 0.1018, 0.3152], ["O", "1a", 0.8015, 0.6383, 0.1279], ["O", "1a", 0.9281, 0.6079, 0.3148], ["S", "1a", 0.2131, 0.6035, 0.3297], ["S", "1a", 0.7118, 0.1074, 0.3286]], "relaxed_in": "r²SCAN+rVV10", "starting_structure": "a measured one from the Crystallography Open Database"}, "values": {"refractive_index_at_long_wavelengths": 1.69, "electronic_permittivity": 2.84, "refractive_index_at_589_nm": 1.72, "refractive_index_at_589_nm_by_polarisation": {"at 22° from b": 1.61, "at 18° from a": 1.71, "at 16° from c": 1.82}, "birefringence_at_long_wavelengths": 0.18, "birefringence_at_589_nm": 0.204, "abbe_number": 32, "onset_of_direct_absorption_at_1_per_μm_eV": 4.55, "onset_above_band_gap_eV": 0.1, "onset_of_direct_absorption_at_10_per_μm_eV": 5.1, "direct_absorption_at_589_nm_per_μm": 0, "efficiency_of_an_ideal_solar_cell_0.5_μm_thick_by_direct_absorption_percent": 0.0}, "ground_state": {"method": "r²SCAN+rVV10", "program": "dft", "energy_above_hull_meV_per_atom": 160, "magnetic_order": "none"}, "notes_on_the_results": {"notes": ["Every transition is moved up by 1.04 eV, which makes the least direct gap 4.45 eV, as in HSE06. That is also its band gap.", "The transition across r²SCAN+rVV10's least direct gap, at the zone-boundary point k = (0.5, 0.5, 0.5), is weak: its Kane energy 2|p|²/m is 0.06 eV, as a mean over polarisations. The first transition at that point whose mean Kane energy is 1 eV or more lies 0.92 eV higher.", "Some polarisation reaches 1 per μm at 4.45 eV, and at 5.30 eV all of them do, a spread of 0.85 eV. The first polarisation lies at 36° from b and the last nearly perpendicular to the ac plane, 53° apart.", "Up to 11 eV, the mean ε₂, smoothed by 0.1 eV, has a peak of 4.1 at 6.4 eV.", "The remaining notes are on the crystal's structure and ground state.", "The crystal's relaxation moved far from the starting structure.", "Its volume ends 10% smaller than in the measured structure from which it began. The calculation leaves out thermal and zero-point expansion."]}, "run_times": {"this_property": ["HSE06 single point with band energies (74 atoms, 8 k-points, bands at 5 k-points): 43 s on 32 vCPUs (Intel Xeon).", "r²SCAN+rVV10 single point with independent-particle optics (74 atoms, 30 k-points, 262 bands, k·p interpolation between the k-points): 57 s on 16 vCPUs (AMD EPYC).", "r²SCAN+rVV10 single point with independent-particle optics (74 atoms, 30 k-points, 1 k-point for the optics, 101 empty bands): 47 s on 16 vCPUs (AMD EPYC).", "Together these used 51 vCPU-minutes."]}}